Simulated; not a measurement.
{"formula": "Mo3Ni3C", "space_group": "Fd-3m", "property": "orbital make-up of the electronic states", "method": {"name": "r²SCAN, with Löwdin's projections of the states", "program": "our DFT code", "known_error": "In our tests on 61 crystals, our DFT code and VASP agreed within 0.05 eV on a centre and 1 point on a share nine times in ten, but another choice of orbitals often changes a share by 10 to 60% of itself, and typically moves a centre by 0.1 eV, or by 0.3 for an early metal's d and 0.7 for a metal's p."}, "notes": ["Our DFT code projects the states on free atoms' orbitals, made orthogonal by Löwdin's method, and our own script averages over energy, so counts and shares are approximate.", "A shell's centre is the mean energy of the middle 80% of its filled states, over all its element's atoms, and its marks are the means around their 10% and 90% points. Its count includes its share of the bonds, so a formally empty shell has one too.", "Energies are from the Fermi level, and states are counted down to −12 eV, or −17 for Mo 4d and C 2p. A shell may have gaps between its marks, so its centre is a mean and needn't be a level. Weight in a distant band can pull a mark far out, and the centre too.", "Densities of states are of both spins, and are converged to about 5%, except beside narrow peaks and in dips. Those at the Fermi level are averaged over about 0.1 eV, so beside a steep edge they take in its tail.", "The rest of the states lies in shells that aren't named, such as most elements' outer s, or in no orbital, as between the atoms. Most metals' empty p shells aren't projected on, so their neighbours' counts and shares take in part of that weight."], "caution": "The crystal's structure or ground state is in some doubt; see the notes after the results.", "values": {"filled_shells": {"Mo 4d": {"electrons_per_atom": 5.2, "centre_eV": -3.06, "lower_mark_eV": -6.2, "upper_mark_eV": -0.5}, "Ni 3d": {"electrons_per_atom": 8.7, "centre_eV": -2.32, "lower_mark_eV": -4.0, "upper_mark_eV": -0.6}, "C 2p": {"electrons_per_atom": 3.2, "centre_eV": -4.83, "lower_mark_eV": -6.5, "upper_mark_eV": -1.9}}, "states_at_the_fermi_level_per_eV_per_atom": 1.1, "mean_states_per_eV_per_atom_in_ranges_from_the_fermi_level": {"−1.5 to 0 eV": 1.21, "−0.3 to 0 eV": 1.16, "0 to 0.3 eV": 0.91, "0 to 1.5 eV": 0.74}, "shares_at_the_fermi_level_percent": {"Ni 3d": 45, "Mo 4d": 44, "C 2p": 3, "the rest": 7}, "states_at_the_fermi_level_per_eV_per_atom_of_its_element": {"Mo 4d": 1.14, "Ni 3d": 1.16, "C 2p": 0.24}}, "structure": {"origin_choice": 2, "cell": {"a": 10.99}, "sites": [["Mo", "48f", 0.4197, 0.125, 0.125], ["Ni", "16c", 0, 0, 0], ["Ni", "32e", 0.2081, 0.2081, 0.2081], ["C", "16d", 0.5, 0.5, 0.5]], "relaxed_in": "r²SCAN", "starting_structure": "a calculated one from the Materials Project"}, "ground_state": {"method": "r²SCAN", "program": "our DFT code", "energy_above_hull_meV_per_atom": 45, "magnetic_order": "ferromagnetic", "kind_of_order_is_decided_in_this_method": false}, "notes_on_the_results": {"notes": ["Within 1.5 eV of the Fermi level the density of states, per eV and atom and averaged over about 0.1 eV, is highest (1.53) at −1.30 eV. Within 1.5 eV of the Fermi level it is lowest (0.51) at +0.75 eV.", "The remaining notes are on the crystal's structure and ground state.", "The magnetic order is undecided, since the lowest states are too close to rank with confidence. DFT often gives a metal weak moments that the real one lacks, so this one's may not be real."]}, "run_times": {"this_property": ["Our DFT code, r²SCAN single point with density of states, 2 runs (28 atoms, 11×11×11 k-mesh for the density of states, spin-polarised): 2.2 min (6×6×6 k-mesh) and 3.0 min (9×9×9 k-mesh) on 16 vCPUs (AMD EPYC)."]}}